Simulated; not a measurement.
{"formula": "AgAu8Ga2", "space_group": "C2/m", "property": "Mössbauer parameters", "of": {"nucleus": "197Au"}, "method": {"name": "r²SCAN", "program": "dft", "known_error": "Those of linear gold(I) were 11 to 38% too small, and those of square-planar gold(III) up to 1.9 mm/s off, most of all where the measured one is near zero."}, "notes": ["Spin–orbit coupling is left out, which can move the gradients at and beside Au. In our tests it moved some heavy elements' by next to nothing, and Bi's in Bi₂Se₃ by over half.", "Where the asymmetry is near 1, the signs and Vzz's axis say little."], "caution": "Some of these results are doubtful; see the notes after them.", "values": {"sites": {"Au1": {"isomer_shift_mm_per_s": null, "quadrupole_splitting_mm_per_s": 0.65, "Vzz_1e21_V_per_m2": 5.85, "asymmetry": 0.52, "Vzz_axis": "at 56° to its shortest bond (to Ga)"}, "Au2": {"isomer_shift_mm_per_s": null, "quadrupole_splitting_mm_per_s": 0.6, "Vzz_1e21_V_per_m2": 4.95, "asymmetry": 0.97}, "Au3": {"isomer_shift_mm_per_s": null, "quadrupole_splitting_mm_per_s": 1.17, "Vzz_1e21_V_per_m2": 10.3, "asymmetry": 0.63, "Vzz_axis": "at 56° to its shortest bond (to Ga)"}, "Au4": {"isomer_shift_mm_per_s": null, "quadrupole_splitting_mm_per_s": 0.8, "Vzz_1e21_V_per_m2": 6.73, "asymmetry": 0.85, "Vzz_axis": "at 24° to its shortest bond (to Ga)"}}}, "structure": {"cell": {"a": 15.283, "b": 4.023, "c": 6.655, "beta": 110.98}, "sites": [["Ag", "2a", 0, 0, 0], ["Au", "4i", 0.0942, 0, 0.464], ["Au", "4i", 0.1766, 0, 0.9386], ["Au", "4i", 0.3422, 0, 0.7597], ["Au", "4i", 0.4584, 0, 0.2585], ["Ga", "4i", 0.2927, 0, 0.3349]], "relaxed_in": "r²SCAN", "starting_structure": "a calculated one from the Alexandria database"}, "ground_state": {"method": "r²SCAN", "program": "dft", "energy_above_hull_meV_per_atom": 32, "magnetic_order": "none"}, "notes_on_the_results": {"notes": ["The parameters are for atoms at rest. Velocities are for the γ ray of 77.3 keV. The splitting has the sign of eQVzz, for the ground level's tabulated quadrupole moment Q of +547 mb (Stone, IAEA, INDC(NDS)-0833, 2021). A site's number counts its element's sites in the structure's order.", "At Au1 the isomer shift comes out as +0.26 mm/s.", "At Au2 the isomer shift comes out as +0.28 mm/s.", "At Au2, a coarser mesh of k-points changes the quadrupole splitting by 0.03 mm/s.", "At Au2 the asymmetry is so near 1 that the quadrupole splitting and Vzz have no sign.", "At Au3 the isomer shift comes out as +0.68 mm/s.", "At Au4 the isomer shift comes out as +0.14 mm/s.", "By Löwdin's projections in the DFT code, Au1's d orbitals hold 9.71 electrons, and dxy + dx²−y² − (dxz + dyz)/2 − dz² is −0.01, with z along the axis of Vzz; Au3's d orbitals hold 9.70 electrons, and dxy + dx²−y² − (dxz + dyz)/2 − dz² is −0.02, with z along the axis of Vzz; Au4's d orbitals hold 9.76 electrons, and dxy + dx²−y² − (dxz + dyz)/2 − dz² is +0.01, with z along the axis of Vzz. These counts move charge from anions to cations, so they compare only between sites with like neighbours, and to about 0.03 electron. A positive imbalance makes Vzz more positive, but uneven p orbitals, which aren't counted, often outweigh it.", "The isomer shift is against a source in Pt, from the density at the nucleus by a straight line that is fitted to the measured shifts of 12 sites. It misses those by nearly a fifth of their range, so the shift isn't given as a value."]}, "run_times": {"this_property": ["r²SCAN single point with electric field gradients (11 atoms, 1,024 k-points): 39 s on 16 vCPUs (Intel Xeon).", "r²SCAN single point with electric field gradients on a coarser k-mesh as a check (11 atoms, 450 k-points): 52 s on 4 vCPUs (Intel Xeon).", "r²SCAN single point (11 atoms, 450 k-points): 13 s on 16 vCPUs (AMD EPYC).", "Together these used 17 vCPU-minutes."]}}